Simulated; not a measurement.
{"formula": "HfSeS", "space_group": "C2/m", "property": "one free layer's structure and bands, and the energy to peel it off the crystal", "method": {"name": "r²SCAN+rVV10, with HSE06 for the gap that is marked so", "program": "dft", "known_error": "In our tests its exfoliation energies lay within the wide scatter of measurements for three crystals and 35% under the one measurement for a fourth, the gaps of 11 monolayers were on average a fifth narrower than tunnelling spectra give on a substrate (which itself narrows them), and the ionisation energies of three dichalcogenides were within 0.15 eV of the usual values on a substrate, so that with the narrow gaps their affinities came out 0.4 to 0.6 eV too large, while wide-gap BN's ionisation energy was 1.5 eV too small. Those tests were all without HSE06."}, "notes": ["The layer's other figures leave out spin–orbit coupling.", "The shortest contact between the crystal's layers is Se–Se.", "The layer was relaxed with about 14 Å of vacuum between its images, keeping its symmetry, and wasn't tested for distortions or unstable vibrations. Its cell is converged to about 0.3% by its stress, with any steps made between relaxations in fixed cells.", "The space group and the ground state are the bulk crystal's, as are the sizes of the errors in the later notes, though their warnings about the method hold for the layer too."], "caution": "Some of these results are doubtful; see the notes after them.", "values": {"exfoliation_energy_meV_per_Å2": 15.8, "exfoliation_energy_meV_per_atom": 62, "exfoliation_energy_from_a_better_stacking_meV_per_Å2": 17.7, "layer_band_gap_eV": 0.99, "layer_gap_is_direct": false, "layer_least_direct_gap_eV": 1.1, "layer_valence_top_at": "Γ", "layer_conduction_bottom_at": "S", "layer_band_gap_hse06_eV": 1.4, "layer_band_gap_with_spin_orbit_eV": 0.92, "layer_ionisation_energy_eV": 6.11, "layer_electron_affinity_eV": 5.12, "layer_magnetic_order": "none", "layer_thickness_between_outermost_nuclei_Å": 3.2, "layer_strain_when_freed_percent": 0.0, "layer_spacing_in_the_crystal_Å": 6.25, "shortest_contact_between_layers_Å": 3.77}, "structure": {"free_layer": {"layer_group_in_its_standard_setting": "p2/m11", "cell": {"a": 3.69, "b": 6.39, "gamma": 90.0}, "columns": ["element", "x", "y", "height_Å"], "atoms": [["Hf", 0.0, 0.0, 0.0], ["Hf", 0.5, 0.5, 0.0], ["Se", 0.0, 0.6658, -1.6], ["Se", 0.0, 0.3342, 1.6], ["S", 0.5, 0.1676, -1.396], ["S", 0.5, 0.8324, 1.396]], "relaxed_in": "r²SCAN+rVV10"}, "bulk_crystal": {"cell": {"a": 12.631, "b": 3.69, "c": 6.39, "beta": 98.25}, "sites": [["Hf", "2a", 0, 0, 0], ["Hf", "2d", 0, 0.5, 0.5], ["Se", "4i", 0.1277, 0, 0.3701], ["S", "4i", 0.388, 0, 0.1356]], "relaxed_in": "r²SCAN+rVV10", "starting_structure": "a calculated one from the Alexandria database"}}, "ground_state": {"method": "r²SCAN+rVV10", "program": "dft", "energy_above_hull_meV_per_atom": 12, "magnetic_order": "none"}, "notes_on_the_results": {"notes": ["By an estimate from runs of rigid layers, the crystal would gain 1.9 meV/Å² by sliding its layers to another stacking.", "Where the edges lie is less sure than the gap, since other valleys may come close.", "In HSE06, by the DFT code, at the same positions and without spin–orbit coupling, the layer's gap is 1.40 eV, indirect by 0.11 eV. The crystal's gap in HSE06 is 1.21 eV.", "In the DFT code's r²SCAN+rVV10, the layer's gap is 0.92 eV with spin–orbit coupling and 0.99 eV without.", "The remaining notes are on the crystal's structure and ground state.", "Another structure of this formula, one from the Materials Project in space group P3m1, lies 10 meV per atom below the crystal.", "At its size, the gap in r²SCAN+rVV10 is typically 20 to 40% too narrow, by our tests, and can be under half the real one."]}, "run_times": {"this_property": ["r²SCAN+rVV10 single point, 11 runs (6 atoms): from 8 s (24 k-points, cell with vacuum) to 18 s (270 k-points) on 4 vCPUs (AMD EPYC), summing to 2.6 min.", "r²SCAN+rVV10 single point (6 atoms, 270 k-points): 5 s on 16 vCPUs (AMD EPYC).", "r²SCAN+rVV10 relaxation in a fixed cell, 3 runs (6 atoms, 45 k-points, cell with vacuum, 4 steps): 7 to 9 s each on 16 vCPUs (AMD EPYC), summing to 24 s.", "r²SCAN+rVV10 single point with band energies, 2 runs (6 atoms, 24 k-points, bands at 107 k-points, cell with vacuum): 8 to 9 s each on 16 vCPUs (AMD EPYC).", "r²SCAN+rVV10 single point with band energies, 2 runs (6 atoms, 24 k-points, bands at 20 k-points, cell with vacuum): 13 to 14 s each on 4 vCPUs (AMD EPYC).", "HSE06 single point with band energies (6 atoms, 50 k-points, bands at 3 k-points): 26 s on 32 vCPUs (AMD EPYC).", "HSE06 single point with band energies (6 atoms, 120 k-points, bands at 1 k-point): 14 s on 16 vCPUs (AMD EPYC).", "r²SCAN+rVV10+SOC single point with band energies (6 atoms, 30 k-points, bands at 12 k-points): 10 s on 16 vCPUs (AMD EPYC).", "Together these used 45 vCPU-minutes."]}}